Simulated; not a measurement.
{"formula": "Ca3PuTe4", "space_group": "P4/mmm", "property": "altermagnetism and spin splitting", "method": {"name": "r²SCAN+rVV10", "program": "dft", "known_error": "Its classing of a given order agreed with a second analysis for all 137 antiferromagnets in our tests, so it is as sure as the calculated order and structure."}, "notes": ["These values belong to the calculated collinear order, which may well not be the real one, and another order would have others.", "The values leave out spin–orbit coupling.", "The remaining notes are on the crystal's structure and ground state.", "A partly filled 5f shell has several states in r²SCAN, and a calculation can end in one that is up to 0.1 eV per atom above the lowest, with another gap and another ranking of the magnetic orders. In our tests, r²SCAN's volumes for metals with moments on plutonium ran from 6% too small to 10% too large.", "The moments on plutonium are the spins alone, without the orbital moment, which opposes the spin and is usually as large or larger. The real moments on plutonium, and their order, may be quite different, and in many such metals they vanish. With five 5f electrons plutonium's real moment is about 1 μB at most, and with six it is zero, so a larger spin here doesn't mean a larger real moment.", "DFT can miss strong correlation in the 5f bands of plutonium, so the real states at the Fermi level may be quite different.", "r²SCAN+rVV10 can give a metal moments that are too large, or that the real one lacks, and can choose the wrong order."], "caution": "The crystal's structure or ground state is in some doubt; see the notes after the results.", "values": {"is_altermagnet": false, "largest_spin_moment_within_a_sphere_μB": 5.4}, "structure": {"cell": {"a": 4.478, "c": 12.74}, "sites": [["Ca", "1a", 0, 0, 0], ["Ca", "2h", 0.5, 0.5, 0.2492], ["Pu", "1b", 0, 0, 0.5], ["Te", "1c", 0.5, 0.5, 0], ["Te", "1d", 0.5, 0.5, 0.5], ["Te", "2g", 0, 0, 0.2482]], "relaxed_in": "r²SCAN+rVV10", "starting_structure": "a calculated one from the Alexandria database"}, "ground_state": {"method": "r²SCAN+rVV10", "program": "dft", "energy_above_hull_meV_per_atom": 14, "magnetic_order": "antiferromagnetic", "kind_of_order_is_decided_in_this_method": false}, "notes_on_the_results": {"notes": ["In the calculated order, spins are parallel out to 12.67 Å, and opposed in all of the Pu–Pu pairs at 12.74 Å and in none at 13.43 Å. The real crystal's pattern can be another.", "It isn't an altermagnet, since a translation takes one spin's atoms to the other's, which makes the two spins' bands the same at every k-point. None of the orders that were searched is one.", "The remaining notes are on the crystal's structure and ground state.", "The magnetic order is undecided, since the lowest states are too close to rank with confidence.", "Spin–orbit coupling takes the ground state's density of states at the Fermi level from 0.20 to 0.85 per eV per atom. So large a change may come from a sharp peak, and is then unreliable."]}}